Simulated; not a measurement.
{"material": "amorphous Si₀.₇Mg₀.₃O₁.₀₃N₀.₄₄ on monolayer MoS₂", "family": "amorphous insulators on monolayer channels", "design": {"channel": "MoS2", "host": "Si", "guest": "Mg", "share": 0.3, "nitrogen": 0.3}, "what": "one periodic stack of amorphous Si₀.₇Mg₀.₃O₁.₀₃N₀.₄₄ and monolayer MoS₂, with two interfaces", "formula": "Mg17Mo12H8N26O60S24Si39", "method": "A stack is periodic, with one perfect trigonal prismatic sheet of 12 formula units between the two faces of a film of the insulator. The film was melted and quenched alone by the learned potential PET-MAD, with every mass set to 25 u, and four hydrogens on each face, which extra anions balance (two H₂O in an oxide). Restraints kept it within 21 Å, the anions apart, and each hydrogen on an anion near its face. That potential, with D3's dispersion, laid the sheet on the film and set the stack's height. Then r²SCAN+rVV10 relaxed its atoms for up to about eight steps at Γ, and r²SCAN at one other k-point lined up the sheet and the film's middle by the potentials at their atoms. The insulator's edges are medians over 6 cells of the glass alone, which PET-MAD quenched and r²SCAN relaxed. They are from PBE0 with 1/ε∞ of exact exchange, in one snapshot of PET-MAD's zero-point and 300 K vibrations. The sheet is cut from the 2H crystal, as r²SCAN+rVV10 relaxes that. Its edges are the free sheet's in HSE06, each moved as spin–orbit coupling moves r²SCAN's. The code is our DFT code, but for the crystal, the spin–orbit shifts and the glass's ε∞, which are VASP's.", "check_against_measurements": {"summary": "This method failed its check, against 20 barriers for holes by photoemission on MoS₂ and WS₂ of one or more layers. A change of insulator was 1.31 eV off (root mean square), where 0.5 was allowed and predicting no change gives 1.28. The values were 1.0 eV off, and the worst, one each of TiO₂ and ZnO, 2.5 eV. Three changes of channel on silica were 0.95 eV off, against 0.57. Six conduction edges by internal photoemission were from 0.4 eV too low to 1.4 eV too high. These figures are from before hydrogen was tethered to the anions in the melt. The channel's gap, which the barrier for electrons subtracts, is unchecked, as are the density, the permittivity and the bonds.", "properties": {}}, "caveats": ["The barriers rest on the dipoles of the film's faces, which the potential and the assumed amount of hydrogen set, and the standard errors leave that out. The potential feels no long-range field, and nothing keeps a film unpolarised. So a stack's barriers are for the film's middle, between faces whose own can differ by 2 eV. An insulator that is grown on a sheet may meet it quite differently, and its screening of the sheet's gap isn't included.", "A stack has a gap if r²SCAN gives it over 0.3 eV at its one k-point. The others are averaged in, and the mean is unsound if they are the majority.", "By our own rule, a cell is partly crystallised if its cations' strongest Bragg peak is over half a perfect crystal's. Glassy ones have 0.15 to 0.4 of it, and some lie between.", "The hybrid's gaps of these glasses can miss those of real films by about 2 eV either way. Silica's is 9.9 eV against a measured 8.9 (Afanas'ev and Stesmans, 2000).", "The quick quench leaves defects in some films, such as molecules of water, or silicon with under four anions."], "against_photoemission": "This very pair wasn't compared. In the check's SiO₂ on monolayer MoS₂, the insulator's conduction edge over the channel's valence edge is 1.41 eV above one group's measured value. In the check's SiO₂ on multilayer MoS₂, the insulator's conduction edge over the channel's valence edge is 0.97 eV above one group's measured value. Nitrogen moves the valence edge, and this design may miss by another amount.", "this_stack": {"electron_barrier_ev": 1.989, "hole_barrier_ev": 2.171, "r2scan_gap_at_one_k_point_ev": 1.862}, "mean_of_all_stacks": {"electron_barrier_ev": 2.548, "hole_barrier_ev": 1.61, "percent_with_a_gap": 68.75}, "partly_crystallised": false, "strongest_bragg_peak_of_the_cations": 0.232, "closest_pair_across_without_hydrogen": {"atoms": "S–N", "angstrom": 2.98}, "hydrogens_on_no_anion": 0, "quench_ps": 13.8, "structure_from_learned_potential": {"lattice_angstrom": [[11.0, 0.0, 0.0], [-5.5, 9.526, 0.0], [0.0, 0.0, 26.957]], "sites_fractional": [["Mo", 0.1729, 0.6824, 0.0471], ["S", 0.8395, 0.3485, 0.9899], ["S", 0.8405, 0.3499, 0.1054], ["Mo", 0.3408, 0.0158, 0.0467], ["S", 0.0062, 0.6824, 0.9895], ["S", 0.0065, 0.6822, 0.1051], ["Mo", 0.1736, 0.1835, 0.0466], ["S", 0.8402, 0.8487, 0.9901], ["S", 0.8378, 0.8476, 0.1049], ["Mo", 0.3397, 0.5163, 0.047], ["S", 0.0051, 0.1819, 0.9896], ["S", 0.0071, 0.1828, 0.1047], ["Mo", 0.5052, 0.8487, 0.0477], ["S", 0.1726, 0.5158, 0.9894], ["S", 0.1732, 0.5162, 0.1046], ["Mo", 0.5063, 0.3491, 0.0468], ["S", 0.1726, 0.0153, 0.9893], ["S", 0.1754, 0.018, 0.1037], ["Mo", 0.6724, 0.6822, 0.0469], ["S", 0.3402, 0.3503, 0.9891], ["S", 0.34, 0.3499, 0.1044], ["Mo", 0.8391, 0.0148, 0.0476], ["S", 0.5061, 0.6831, 0.9897], ["S", 0.5058, 0.682, 0.1049], ["Mo", 0.6727, 0.1837, 0.0481], ["S", 0.3396, 0.8484, 0.9894], ["S", 0.3386, 0.8493, 0.1048], ["Mo", 0.8397, 0.5155, 0.0473], ["S", 0.5072, 0.1826, 0.9894], ["S", 0.5053, 0.183, 0.1048], ["Mo", 0.0058, 0.8483, 0.0475], ["S", 0.6735, 0.5161, 0.9892], ["S", 0.6724, 0.5158, 0.1046], ["Mo", 0.0063, 0.3493, 0.0473], ["S", 0.6723, 0.0183, 0.9917], ["S", 0.6724, 0.0158, 0.1056], ["N", 0.0181, 0.0864, 0.383], ["Si", 0.5914, 0.3705, 0.4469], ["Si", 0.2479, 0.8256, 0.6522], ["Si", 0.0853, 0.2593, 0.3992], ["O", 0.5422, 0.9803, 0.7473], ["O", 0.5968, 0.1633, 0.3082], ["Mg", 0.0119, 0.9859, 0.4594], ["O", 0.7347, 0.3187, 0.7439], ["Si", 0.6934, 0.2417, 0.52], ["Si", 0.5282, 0.7438, 0.3425], ["N", 0.8425, 0.9568, 0.8043], ["Si", 0.8629, 0.1039, 0.5329], ["Si", 0.1963, 0.902, 0.4825], ["O", 0.4708, 0.359, 0.484], ["O", 0.1381, 0.7747, 0.7007], ["O", 0.0349, 0.804, 0.5012], ["O", 0.2069, 0.3708, 0.3632], ["Si", 0.1191, 0.5052, 0.6474], ["O", 0.6738, 0.0623, 0.393], ["O", 0.8049, 0.8657, 0.4525], ["Si", 0.8171, 0.4449, 0.784], ["N", 0.9571, 0.1808, 0.685], ["O", 0.8102, 0.4816, 0.2346], ["O", 0.8604, 0.4029, 0.8386], ["Mg", 0.3778, 0.5212, 0.7413], ["Si", 0.6997, 0.7986, 0.4987], ["O", 0.4444, 0.7119, 0.7418], ["O", 0.3618, 0.1951, 0.7728], ["N", 0.4311, 0.005, 0.3834], ["O", 0.1796, 0.9111, 0.6278], ["Si", 0.0314, 0.5131, 0.8314], ["O", 0.4386, 0.2787, 0.8606], ["O", 0.8454, 0.1351, 0.5921], ["O", 0.1196, 0.5495, 0.285], ["O", 0.1771, 0.3405, 0.7472], ["Mg", 0.4774, 0.5108, 0.5234], ["O", 0.1379, 0.9242, 0.3717], ["Si", 0.7979, 0.7056, 0.5941], ["Si", 0.691, 0.8541, 0.8376], ["Mg", 0.8621, 0.5837, 0.5031], ["N", 0.8222, 0.211, 0.4999], ["O", 0.1077, 0.4158, 0.8324], ["Si", 0.6519, 0.2725, 0.6905], ["Si", 0.4451, 0.827, 0.7772], ["Mg", 0.5131, 0.2776, 0.3238], ["Mg", 0.7978, 0.9556, 0.3896], ["O", 0.4056, 0.685, 0.3841], ["N", 0.6589, 0.6413, 0.6355], ["O", 0.8687, 0.8638, 0.6204], ["N", 0.1965, 0.3975, 0.6451], ["O", 0.947, 0.4964, 0.4675], ["O", 0.5423, 0.8578, 0.8265], ["O", 0.6525, 0.4915, 0.3098], ["Si", 0.3206, 0.6803, 0.5677], ["N", 0.7243, 0.9021, 0.8987], ["O", 0.7374, 0.7002, 0.5361], ["O", 0.2316, 0.8184, 0.439], ["O", 0.7223, 0.5301, 0.4459], ["Mg", 0.8525, 0.0126, 0.7315], ["O", 0.1957, 0.2853, 0.4481], ["Si", 0.2553, 0.88, 0.3825], ["O", 0.0087, 0.91, 0.1993], ["N", 0.1497, 0.1645, 0.8291], ["O", 0.7272, 0.9359, 0.5334], ["N", 0.7401, 0.3885, 0.5498], ["O", 0.587, 0.0973, 0.5534], ["Si", 0.0166, 0.0003, 0.8004], ["Mg", 0.0501, 0.912, 0.6876], ["O", 0.4151, 0.9083, 0.6624], ["Si", 0.128, 0.0535, 0.3446], ["Mg", 0.0985, 0.7874, 0.5705], ["O", 0.2406, 0.1991, 0.6837], ["Si", 0.1309, 0.2615, 0.6922], ["O", 0.0468, 0.0359, 0.7405], ["N", 0.4486, 0.6225, 0.2942], ["O", 0.9244, 0.6015, 0.3235], ["O", 0.168, 0.5633, 0.7044], ["Si", 0.3094, 0.4037, 0.6002], ["Mg", 0.3379, 0.1758, 0.5193], ["O", 0.0451, 0.9865, 0.2929], ["O", 0.8263, 0.8018, 0.7139], ["Mg", 0.3836, 0.7238, 0.4542], ["Mg", 0.3349, 0.307, 0.3975], ["Si", 0.8201, 0.4579, 0.6053], ["Mg", 0.5494, 0.489, 0.8233], ["Si", 0.1411, 0.273, 0.5076], ["Si", 0.7376, 0.7985, 0.6659], ["N", 0.4863, 0.433, 0.7116], ["N", 0.0063, 0.1088, 0.5134], ["O", 0.6537, 0.6931, 0.8276], ["O", 0.8403, 0.7278, 0.2632], ["Mg", 0.6526, 0.9662, 0.5985], ["Mg", 0.6929, 0.5845, 0.3776], ["Si", 0.0019, 0.8555, 0.255], ["O", 0.3566, 0.447, 0.8127], ["N", 0.2855, 0.9922, 0.8504], ["N", 0.6003, 0.2204, 0.4624], ["Si", 0.4523, 0.9552, 0.5315], ["O", 0.1033, 0.6675, 0.8603], ["N", 0.6652, 0.9003, 0.6695], ["N", 0.688, 0.149, 0.6656], ["Si", 0.1431, 0.6658, 0.7422], ["O", 0.2121, 0.7485, 0.3456], ["Mg", 0.2485, 0.5442, 0.3317], ["Si", 0.5545, 0.0665, 0.4315], ["O", 0.2907, 0.1801, 0.3392], ["Si", 0.9591, 0.3626, 0.4726], ["O", 0.4623, 0.842, 0.5697], ["Si", 0.3886, 0.2549, 0.7165], ["O", 0.1057, 0.7907, 0.264], ["O", 0.9749, 0.3041, 0.4174], ["N", 0.9392, 0.4036, 0.6321], ["O", 0.2156, 0.05, 0.462], ["O", 0.5056, 0.941, 0.474], ["Mg", 0.8194, 0.7296, 0.7861], ["O", 0.4807, 0.1885, 0.6938], ["O", 0.5599, 0.8956, 0.3187], ["O", 0.3787, 0.571, 0.5779], ["N", 0.2708, 0.3107, 0.5472], ["N", 0.3058, 0.961, 0.5321], ["N", 0.6955, 0.4144, 0.6528], ["N", 0.9951, 0.556, 0.7723], ["Si", 0.5727, 0.9771, 0.6892], ["Si", 0.3017, 0.1497, 0.8291], ["N", 0.2664, 0.7802, 0.7844], ["N", 0.0333, 0.8529, 0.8092], ["O", 0.6735, 0.7576, 0.3625], ["Si", 0.8654, 0.2211, 0.6458], ["N", 0.2073, 0.671, 0.6149], ["O", 0.2687, 0.6782, 0.5131], ["O", 0.7286, 0.5218, 0.7925], ["O", 0.0935, 0.3912, 0.5076], ["O", 0.5294, 0.3618, 0.3907], ["Si", 0.1645, 0.8235, 0.8275], ["Si", 0.5652, 0.0346, 0.3418], ["O", 0.4515, 0.3975, 0.6132], ["Si", 0.0885, 0.6676, 0.3025], ["Si", 0.8019, 0.5699, 0.2812], ["O", 0.5373, 0.6915, 0.4854], ["Si", 0.5748, 0.4729, 0.657], ["Si", 0.1908, 0.336, 0.8096], ["N", 0.9014, 0.6348, 0.5909], ["H", 0.0964, 0.982, 0.1858], ["H", 0.4497, 0.6657, 0.2609], ["H", 0.8586, 0.4298, 0.2393], ["H", 0.4921, 0.5607, 0.2888], ["H", 0.4436, 0.2623, 0.8955], ["H", 0.6421, 0.8956, 0.9174], ["H", 0.81, 0.9968, 0.9049], ["H", 0.379, 0.0065, 0.8628]]}, "structure_after_r2scan": {"lattice_angstrom": [[11.0, 0.0, 0.0], [-5.5, 9.526, 0.0], [0.0, 0.0, 26.957]], "sites_fractional": [["Mo", 0.2055, 0.7477, 0.0434], ["S", 0.8724, 0.4148, 0.9855], ["S", 0.8731, 0.4158, 0.1015], ["Mo", 0.3725, 0.0813, 0.0438], ["S", 0.0393, 0.7486, 0.9855], ["S", 0.0386, 0.7465, 0.1015], ["Mo", 0.2058, 0.2482, 0.0436], ["S", 0.8744, 0.9146, 0.9858], ["S", 0.8709, 0.9141, 0.1013], ["Mo", 0.3722, 0.5815, 0.0436], ["S", 0.0394, 0.2477, 0.9854], ["S", 0.0391, 0.2481, 0.1013], ["Mo", 0.539, 0.9147, 0.0438], ["S", 0.2056, 0.5813, 0.9854], ["S", 0.2054, 0.5811, 0.1014], ["Mo", 0.5389, 0.4151, 0.0434], ["S", 0.2056, 0.0809, 0.9859], ["S", 0.2058, 0.0815, 0.1017], ["Mo", 0.7059, 0.7485, 0.043], ["S", 0.3721, 0.4149, 0.9854], ["S", 0.3726, 0.4151, 0.1014], ["Mo", 0.8728, 0.081, 0.0434], ["S", 0.5384, 0.7479, 0.9857], ["S", 0.5395, 0.748, 0.1014], ["Mo", 0.7061, 0.2494, 0.044], ["S", 0.3726, 0.9148, 0.9857], ["S", 0.372, 0.9141, 0.1016], ["Mo", 0.8726, 0.5815, 0.0433], ["S", 0.5385, 0.2477, 0.9857], ["S", 0.5392, 0.2491, 0.1017], ["Mo", 0.0389, 0.914, 0.0442], ["S", 0.7057, 0.5814, 0.9851], ["S", 0.7059, 0.5818, 0.1011], ["Mo", 0.0389, 0.4146, 0.0433], ["S", 0.7061, 0.0836, 0.9868], ["S", 0.7063, 0.0818, 0.1017], ["N", 0.0133, 0.0693, 0.3858], ["Si", 0.5822, 0.3484, 0.4501], ["Si", 0.2417, 0.809, 0.6524], ["Si", 0.0865, 0.2467, 0.3994], ["O", 0.5353, 0.9648, 0.7478], ["O", 0.5832, 0.1522, 0.3098], ["Mg", 0.0014, 0.9617, 0.4606], ["O", 0.7265, 0.3071, 0.7459], ["Si", 0.6864, 0.2206, 0.5211], ["Si", 0.5182, 0.7325, 0.3412], ["N", 0.8365, 0.9405, 0.8048], ["Si", 0.8558, 0.0839, 0.5337], ["Si", 0.1937, 0.8899, 0.4821], ["O", 0.4633, 0.331, 0.4897], ["O", 0.1324, 0.7597, 0.7011], ["O", 0.0303, 0.8014, 0.4999], ["O", 0.1957, 0.3487, 0.3599], ["Si", 0.112, 0.4883, 0.6488], ["O", 0.6625, 0.0442, 0.3925], ["O", 0.7939, 0.8447, 0.4524], ["Si", 0.8091, 0.434, 0.7857], ["N", 0.951, 0.1652, 0.6855], ["O", 0.777, 0.4569, 0.2357], ["O", 0.854, 0.3927, 0.8401], ["Mg", 0.3721, 0.5055, 0.7423], ["Si", 0.6889, 0.7783, 0.4986], ["O", 0.4361, 0.6961, 0.7417], ["O", 0.3541, 0.1802, 0.7738], ["N", 0.4191, 0.988, 0.3848], ["O", 0.174, 0.897, 0.6288], ["Si", 0.0248, 0.5026, 0.8325], ["O", 0.4338, 0.2679, 0.862], ["O", 0.8359, 0.1152, 0.5928], ["O", 0.1279, 0.5414, 0.2808], ["O", 0.1718, 0.3266, 0.7488], ["Mg", 0.4636, 0.489, 0.5229], ["O", 0.1189, 0.8987, 0.3752], ["Si", 0.7885, 0.688, 0.5935], ["Si", 0.6861, 0.8478, 0.8401], ["Mg", 0.8502, 0.561, 0.5045], ["N", 0.8147, 0.1903, 0.5005], ["O", 0.1026, 0.4063, 0.8332], ["Si", 0.6468, 0.2588, 0.6919], ["Si", 0.4375, 0.8115, 0.7774], ["Mg", 0.4967, 0.2648, 0.3272], ["Mg", 0.7907, 0.9434, 0.3908], ["O", 0.3943, 0.6687, 0.3822], ["N", 0.6534, 0.6257, 0.6361], ["O", 0.8582, 0.8482, 0.6175], ["N", 0.1915, 0.3824, 0.6474], ["O", 0.9363, 0.4753, 0.4688], ["O", 0.5336, 0.8401, 0.8267], ["O", 0.647, 0.4797, 0.3165], ["Si", 0.3102, 0.6602, 0.568], ["N", 0.7172, 0.9258, 0.8976], ["O", 0.7274, 0.6803, 0.5356], ["O", 0.2227, 0.8003, 0.4395], ["O", 0.7083, 0.5106, 0.4481], ["Mg", 0.846, 0.9972, 0.7319], ["O", 0.193, 0.2727, 0.4497], ["Si", 0.2428, 0.8602, 0.3827], ["O", 1.0, 0.8949, 0.1993], ["N", 0.145, 0.1536, 0.831], ["O", 0.7178, 0.9159, 0.5334], ["N", 0.7315, 0.367, 0.5511], ["O", 0.5789, 0.0759, 0.5543], ["Si", 0.0129, 0.9905, 0.8014], ["Mg", 0.0504, 0.8997, 0.6926], ["O", 0.4091, 0.8934, 0.6626], ["Si", 0.1134, 0.029, 0.3462], ["Mg", 0.0888, 0.7802, 0.5708], ["O", 0.2365, 0.1847, 0.6845], ["Si", 0.1239, 0.2434, 0.6945], ["O", 0.0441, 0.0307, 0.7418], ["N", 0.4488, 0.6126, 0.2921], ["O", 0.9227, 0.5778, 0.3203], ["O", 0.1571, 0.5461, 0.7058], ["Si", 0.3012, 0.3855, 0.6021], ["Mg", 0.335, 0.1578, 0.5299], ["O", 0.0343, 0.9652, 0.2937], ["O", 0.8272, 0.7928, 0.7129], ["Mg", 0.3716, 0.7004, 0.453], ["Mg", 0.3105, 0.2088, 0.4156], ["Si", 0.8136, 0.4409, 0.6058], ["Mg", 0.5452, 0.4819, 0.8291], ["Si", 0.1332, 0.2537, 0.5086], ["Si", 0.7345, 0.7855, 0.6652], ["N", 0.4812, 0.4187, 0.7125], ["N", 0.9992, 0.0883, 0.514], ["O", 0.6545, 0.6865, 0.8365], ["O", 0.8323, 0.7084, 0.2642], ["Mg", 0.6435, 0.945, 0.5988], ["Mg", 0.6651, 0.5678, 0.3826], ["Si", 0.9925, 0.8365, 0.2547], ["O", 0.3523, 0.4354, 0.8142], ["N", 0.281, 0.9807, 0.8514], ["N", 0.5943, 0.2, 0.4637], ["Si", 0.4447, 0.935, 0.5319], ["O", 0.097, 0.6571, 0.8611], ["N", 0.6592, 0.8846, 0.6701], ["N", 0.6829, 0.1351, 0.6671], ["Si", 0.1359, 0.6513, 0.7432], ["O", 0.2047, 0.7367, 0.3435], ["Mg", 0.2453, 0.5188, 0.3275], ["Si", 0.5453, 0.0473, 0.4321], ["O", 0.2781, 0.1484, 0.3431], ["Si", 0.9519, 0.3427, 0.4735], ["O", 0.4532, 0.8212, 0.5698], ["Si", 0.384, 0.2412, 0.7178], ["O", 0.0982, 0.774, 0.2617], ["O", 0.9731, 0.2875, 0.4189], ["N", 0.9331, 0.3871, 0.6322], ["O", 0.2214, 0.0432, 0.4615], ["O", 0.4963, 0.9205, 0.4742], ["Mg", 0.8143, 0.7208, 0.7899], ["O", 0.4752, 0.1741, 0.695], ["O", 0.5452, 0.8826, 0.3173], ["O", 0.3684, 0.551, 0.578], ["N", 0.2601, 0.2903, 0.5496], ["N", 0.298, 0.9422, 0.5329], ["N", 0.6903, 0.4, 0.6537], ["N", 0.987, 0.5451, 0.7735], ["Si", 0.5672, 0.9623, 0.6898], ["Si", 0.2968, 0.1385, 0.8306], ["N", 0.2598, 0.7655, 0.785], ["N", 0.0307, 0.8434, 0.8086], ["O", 0.6625, 0.7478, 0.3631], ["Si", 0.859, 0.2046, 0.6463], ["N", 0.2006, 0.6539, 0.6159], ["O", 0.2603, 0.6589, 0.5131], ["O", 0.7209, 0.5118, 0.7947], ["O", 0.0844, 0.371, 0.5097], ["O", 0.5083, 0.331, 0.396], ["Si", 0.1602, 0.8127, 0.8279], ["Si", 0.5516, 0.0206, 0.3418], ["O", 0.4459, 0.3815, 0.6137], ["Si", 0.0864, 0.651, 0.2992], ["Si", 0.7907, 0.551, 0.284], ["O", 0.5266, 0.6703, 0.4849], ["Si", 0.5685, 0.4573, 0.6578], ["Si", 0.186, 0.3252, 0.8113], ["N", 0.8936, 0.6182, 0.5893], ["H", 0.0814, 0.9805, 0.1888], ["H", 0.4447, 0.6551, 0.2591], ["H", 0.7828, 0.3733, 0.2406], ["H", 0.4996, 0.558, 0.2865], ["H", 0.4486, 0.2464, 0.8955], ["H", 0.6419, 0.9486, 0.9073], ["H", 0.8111, 0.0152, 0.9001], ["H", 0.3735, 0.9947, 0.865]]}, "definitions": "The barrier for holes is the channel's valence edge less the insulator's, and that for electrons is the insulator's conduction edge less the channel's. By our own rule, the glass's valence edge passes over one filled level for every 20 anions, which in oxides usually puts it 0.2 to 0.7 eV under the highest, and with nitrogen can put it further. Its conduction edge passes over up to as many empty levels that are spread over fewer than ten atoms.", "run_times": ["r²SCAN and HSE06 on the channel in our DFT code, 2 runs (3 to 12 atoms): 8 to 30 s each on 16 vCPUs (AMD EPYC, Intel Xeon).", "melt, quench and vibrations of the glass with PET-MAD, 6 runs (124 atoms): 2,067 to 3,829 s each on 4 vCPUs (AMD EPYC).", "r²SCAN relaxation of the glass in our DFT code, 6 runs (124 atoms): 126 to 551 s each on 16 vCPUs (AMD EPYC, Intel Xeon).", "levels of the glass in our DFT code, once with HSE06 and twice with dielectric-dependent PBE0, 6 runs (124 atoms): 183 to 362 s each on 16 vCPUs (AMD EPYC, Intel Xeon).", "melt and quench of the film with PET-MAD, 16 runs (150 atoms): 918 to 3,457 s each on 4 vCPUs (AMD EPYC, Intel Xeon).", "relaxation of the sheet on the film with PET-MAD and D3, 16 runs (186 atoms): 494 to 1,458 s each on 4 vCPUs (AMD EPYC).", "r²SCAN+rVV10 relaxation of the stack in our DFT code, 16 runs (186 atoms): 57 to 361 s each on 16 vCPUs (AMD EPYC, Intel Xeon)."]}